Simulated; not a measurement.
{"formula": "RbVP2S7", "space_group": "C2", "property": "refractive index and optical absorption", "method": {"name": "r²SCAN+rVV10 by independent particles, moved to HSE06's gap, without excitons, local fields, phonons or spin–orbit coupling", "program": "dft", "known_error": "We have no test on magnets, and in our tests on 54 other crystals with direct gaps over 1.2 eV, it missed the refractive index measured below the gap by 3% on average."}, "notes": ["HSE06 can open a false gap in a magnetic chalcogenide, pnictide or intermetallic compound of V, Cr, Fe, Co or Ni that is really a metal, or make a real gap far too wide: in one of our tests three times the measured one.", "The onsets share the error of HSE06's gap. In our tests on 44 magnetic insulators of 3d metals, HSE06 missed the measured gap, mostly an edge of absorption, by 0.7 eV on average, and was usually too wide.", "The remaining notes are on the crystal's structure and ground state.", "Without a U, the gap in r²SCAN+rVV10 of a compound with moments on an open d shell can be several times too narrow.", "r²SCAN+rVV10 can choose the wrong magnetic order, or give one to a crystal that really has none."], "caution": "Some of these results are doubtful; see the notes after them.", "structure": {"cell": {"a": 8.589, "b": 9.572, "c": 6.431, "beta": 97.83}, "sites": [["Rb", "2a", 0, 0, 0], ["V", "2b", 0, 0.3837, 0.5], ["P", "4c", 0.198, 0.7398, 0.5851], ["S", "2b", 0, 0.875, 0.5], ["S", "4c", 0.1322, 0.5672, 0.7286], ["S", "4c", 0.1602, 0.3589, 0.2116], ["S", "4c", 0.1915, 0.221, 0.6732]], "relaxed_in": "r²SCAN+rVV10", "starting_structure": "a calculated one from the Materials Project"}, "values": {"refractive_index_at_long_wavelengths": 2.21, "electronic_permittivity": 4.9, "refractive_index_at_589_nm": 2.32, "refractive_index_at_589_nm_by_polarisation": {"along c": 2.18, "along b": 2.35, "perpendicular to the bc plane": 2.4}, "birefringence_at_long_wavelengths": 0.164, "birefringence_at_589_nm": 0.219, "abbe_number": null, "onset_of_direct_absorption_at_1_per_μm_eV": 2.48, "onset_above_band_gap_eV": 0.05, "onset_of_direct_absorption_at_10_per_μm_eV": 3.54, "direct_absorption_at_589_nm_per_μm": 0, "efficiency_of_an_ideal_solar_cell_0.5_μm_thick_by_direct_absorption_percent": 7.1}, "ground_state": {"method": "r²SCAN+rVV10", "program": "dft", "energy_above_hull_meV_per_atom": 0, "magnetic_order": "antiferromagnetic"}, "notes_on_the_results": {"notes": ["Every transition is moved up by 1.58 eV, which makes the least direct gap 2.45 eV, as in HSE06. That is also its band gap, to within 0.02 eV.", "The transition across r²SCAN+rVV10's least direct gap is weak: its Kane energy 2|p|²/m is 0.02 eV, as a mean over polarisations. The first transition at that point whose mean Kane energy is 1 eV or more lies 2.58 eV higher.", "Some polarisation reaches 1 per μm at 2.45 eV, and each has done so by 2.79 eV. But they don't all reach it at once until 3.57 eV.", "Up to 9 eV, the mean ε₂, smoothed, has peaks of 1.9 at 3.7 eV, 5.3 at 5.5 eV and 5.8 at 6.7 eV.", "The mean index rises by 0.0897 from 656 to 486 nm, for an Abbe number of 14.7, which doesn't count, since the crystal absorbs at or near those wavelengths.", "Sunlight (AM1.5G) offers 7.1 mA/cm² above the band gap of 2.43 eV, of which a film 500 nm thick on a mirror, with no reflection at its front, absorbs 3.7. With only the radiative loss of a perfect absorber with that gap, a film's efficiency would be 7.1%. That is as uncertain as the absorption near the edge.", "The shift exceeds the gap that it corrects, so the strength of the absorption near the edge is uncertain. Where that absorption is strong, the index is uncertain too, even at long wavelengths. In a magnet one shift for all transitions is crude, and those within an ion's own shell, which colour many such crystals, are missing."]}, "run_times": {"this_property": ["HSE06 single point with band energies (22 atoms, 16 k-points, bands at 5 k-points, spin-polarised): 75 s on 16 vCPUs (AMD EPYC).", "r²SCAN+rVV10 single point with independent-particle optics, 2 runs (22 atoms, 80 k-points, spin-polarised): 61 s (1 k-point for the optics, 43 empty bands) and 15 min (107 empty bands) on 16 vCPUs (AMD EPYC).", "Together these used 4.7 vCPU-hours."]}}